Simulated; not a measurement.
{"formula": "BaAu2Al2", "space_group": "I4/mmm", "property": "Bader charges", "method": {"name": "r²SCAN, with Bader's analysis of the density", "program": "our DFT code", "known_error": "In our tests on over 100 crystals, our DFT code's and VASP's mean charges of an element differed by 0.01 e in the median, and by about 0.3 e at most, in perchlorates, where our DFT code's match a calculation with all the electrons."}, "notes": ["A Bader charge is not an oxidation state: in a salt it's usually smaller, and in an alloy it also counts how the atoms share the space.", "Our own script averages the atoms' charges, and gives any maximum of the density on a bond between two like atoms of a non-metal or metalloid to those atoms.", "Electrons between the atoms, as in an electride, count as an atom's unless the density has a maximum there.", "The values leave out spin–orbit coupling."], "caution": "The crystal's structure or ground state is in some doubt; see the notes after the results.", "values": {"mean_charges_e": {"Ba": 1.32, "Au": -2.25, "Al": 1.59}, "mean_basin_volumes_Å3": {"Ba": 26.4, "Au": 35.4, "Al": 10.0}}, "structure": {"cell": {"a": 4.455, "c": 11.82}, "sites": [["Ba", "2a", 0, 0, 0], ["Au", "4e", 0, 0, 0.3618], ["Al", "4d", 0, 0.5, 0.25]], "relaxed_in": "r²SCAN", "starting_structure": "a calculated one from the Open Quantum Materials Database"}, "ground_state": {"method": "r²SCAN", "program": "our DFT code", "energy_above_hull_meV_per_atom": 24, "magnetic_order": "none"}, "notes_on_the_results": {"notes": ["The remaining notes are on the crystal's structure and ground state.", "The crystal lies 24 meV per atom above another structure of this formula, one built by analogy with a form of BaPt₂Ga₂, in space group C2/c."]}, "run_times": {"this_property": ["Our DFT code, r²SCAN single point with Bader charges (5 atoms, 864 k-points): 20 s on 4 vCPUs (Intel Xeon)."]}}